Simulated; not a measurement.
{"formula": "Pd3Cu2Si", "space_group": "Cmmm", "property": "orbital make-up of the electronic states", "method": {"name": "r²SCAN, with Löwdin's projections of the states", "program": "our DFT code", "known_error": "In our tests on 61 crystals, our DFT code and VASP agreed within 0.05 eV on a centre and 1 point on a share nine times in ten, but another choice of orbitals often changes a share by 10 to 60% of itself, and typically moves a centre by 0.1 eV, or by 0.3 for an early metal's d and 0.7 for a metal's p."}, "notes": ["Our DFT code projects the states on free atoms' orbitals, made orthogonal by Löwdin's method, and our own script averages over energy, so counts and shares are approximate.", "A shell's centre is the mean energy of the middle 80% of its filled states, over all its element's atoms, and its marks are the means around their 10% and 90% points. Its count includes its share of the bonds, so a formally empty shell has one too.", "Energies are from the Fermi level, and states are counted down to −12 eV, or −17 for Si 3p. A shell may have gaps between its marks, so its centre is a mean and needn't be a level. Weight in a distant band can pull a mark far out, and the centre too.", "Densities of states are of both spins, and are converged to about 5%, except beside narrow peaks and in dips. Those at the Fermi level are averaged over about 0.1 eV, so beside a steep edge they take in its tail.", "The rest of the states lies in shells that aren't named, such as most elements' outer s, or in no orbital, as between the atoms. Most metals' empty p shells aren't projected on, so their neighbours' counts and shares take in part of that weight."], "structure": {"cell": {"a": 4.03, "b": 12.192, "c": 6.482}, "sites": [["Pd", "4k", 0, 0, 0.2513], ["Pd", "8n", 0, 0.3284, 0.2726], ["Cu", "2b", 0.5, 0, 0], ["Cu", "2c", 0.5, 0, 0.5], ["Cu", "4i", 0, 0.1686, 0], ["Si", "4j", 0, 0.1537, 0.5]], "relaxed_in": "r²SCAN", "starting_structure": "a calculated one from the Alexandria database"}, "values": {"filled_shells": {"Pd 4d": {"electrons_per_atom": 9.4, "centre_eV": -3.69, "lower_mark_eV": -5.8, "upper_mark_eV": -1.5}, "Cu 3d": {"electrons_per_atom": 9.8, "centre_eV": -2.45, "lower_mark_eV": -4.3, "upper_mark_eV": -1.4}, "Si 3p": {"electrons_per_atom": 2.8, "centre_eV": -4.99, "lower_mark_eV": -7.4, "upper_mark_eV": -0.9}}, "states_at_the_fermi_level_per_eV_per_atom": 0.31, "mean_states_per_eV_per_atom_in_ranges_from_the_fermi_level": {"−1.5 to 0 eV": 0.68, "−0.3 to 0 eV": 0.32, "0 to 0.3 eV": 0.31, "0 to 1.5 eV": 0.31}, "shares_at_the_fermi_level_percent": {"Pd 4d": 37, "Si 3p": 22, "Cu 3d": 13, "the rest": 28}, "states_at_the_fermi_level_per_eV_per_atom_of_its_element": {"Pd 4d": 0.23, "Cu 3d": 0.12, "Si 3p": 0.41}}, "ground_state": {"method": "r²SCAN", "program": "our DFT code", "energy_above_hull_meV_per_atom": 58, "magnetic_order": "none"}, "notes_on_the_results": {"notes": ["Within 1.5 eV of the Fermi level the density of states, per eV and atom and averaged over about 0.1 eV, is highest (2.41) at the lower end of that range. Within 1.5 eV of the Fermi level it is lowest (0.29) at the upper end of that range."]}, "run_times": {"this_property": ["Our DFT code, r²SCAN single point with density of states (12 atoms, 486 k-points, 2,890-point k-mesh for the density of states): 85 s on 16 vCPUs (Intel Xeon)."]}}